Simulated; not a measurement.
{"formula": "KMn2O(HPO4)(PO4)", "space_group": "P2_1/m", "property": "relaxed structure and formation energy", "method": {"name": "r²SCAN+U (U = 1.7 eV on Mn)", "program": "dft", "known_error": "On oxides and halides with a U in our tests, it missed measured formation enthalpies by 0.03 eV per atom and volumes by 1% on average. Its competing phases and elements may have used any of our builds. Put on one zero, their energies agreed within 0.13 meV per atom in nine of ten, but about one magnetic run in fifty ended in another state."}, "notes": ["The hull is built from a list of measured and predicted phases of these elements, in the same method. Most of those were relaxed by a learned potential and then loosely by DFT, which in a few left the potential's cell as it was.", "The energies of the metals with a U, and of O₂, F₂ and Cl₂, each have a shift that is fitted to measured formation enthalpies.", "A label such as Mn1 counts that element's sites, in the structure's order.", "The formation energy is relative to bcc K, Mn's fitted energy, H₂ molecules, black P (measured enthalpies usually start from red P or else from white P, which lies higher) and O₂'s fitted energy.", "Our list of phases has no other structure of this formula, so none was compared.", "In our tests on oxides, the gap in r²SCAN with a U missed measured ones by 0.5 eV on average, and was about as often too wide as too narrow.", "r²SCAN+U can choose the wrong magnetic order, or give one to a crystal that really has none."], "caution": "Some of these results are doubtful; see the notes after them.", "structure": {"cell": {"a": 6.253, "b": 6.911, "c": 8.85, "beta": 107.56}, "sites": [["K", "2e", 0.4472, 0.25, 0.8287], ["Mn", "2a", 0, 0, 0], ["Mn", "2e", 0.9627, 0.25, 0.2871], ["H", "2e", 0.5799, 0.25, 0.4941], ["P", "2e", 0.3895, 0.25, 0.1904], ["P", "2e", 0.9324, 0.25, 0.6543], ["O", "2e", 0.0196, 0.25, 0.5114], ["O", "2e", 0.2877, 0.25, 0.3285], ["O", "2e", 0.6433, 0.25, 0.2629], ["O", "2e", 0.6672, 0.25, 0.6059], ["O", "2e", 0.9179, 0.25, 0.0624], ["O", "4f", 0.0165, 0.0709, 0.7566], ["O", "4f", 0.3153, 0.0685, 0.0852]], "relaxed_in": "r²SCAN+U (U = 1.7 eV on Mn)", "before_relaxation": {"source": "a measured one from the Crystallography Open Database", "space_group": "P2_1/m", "cell": {"a": 6.226, "b": 6.89, "c": 8.809, "beta": 107.67}, "sites": [["K", "2e", 0.4481, 0.25, 0.8266], ["Mn", "2a", 0, 0, 0], ["Mn", "2e", 0.9643, 0.25, 0.287], ["H", "2e", 0.59, 0.25, 0.514], ["P", "2e", 0.3908, 0.25, 0.19], ["P", "2e", 0.9316, 0.25, 0.6531], ["O", "2e", 0.0208, 0.25, 0.5109], ["O", "2e", 0.2895, 0.25, 0.3291], ["O", "2e", 0.6457, 0.25, 0.2613], ["O", "2e", 0.6665, 0.25, 0.603], ["O", "2e", 0.9192, 0.25, 0.0623], ["O", "4f", 0.0153, 0.0705, 0.7559], ["O", "4f", 0.3153, 0.068, 0.0847]]}}, "values": {"formation_energy_eV_per_atom": -2.276, "energy_above_hull_meV_per_atom": 0, "band_gap_eV": 0.84, "gap_is_direct": false, "least_direct_gap_eV": 0.92, "density_g_per_cm3": 3.24, "volume_Å3_per_atom": 12.15, "magnetic_order": "ferromagnetic", "kind_of_order_is_decided_in_this_method": true, "net_moment_μB_per_formula_unit": 8.0, "dimensions_of_bonding": 3, "is_polar": false, "nearest_neighbours_Å": {"H–O": 0.97, "P–O": 1.52, "Mn–O": 1.91, "K–O": 2.64}, "neighbours": {"K": "9 O at 2.64 to 3.24 Å [2 more O at 3.56 Å]", "Mn1 and Mn2": "6 O (4 at 1.91 to 1.95 and 2 at 2.24 to 2.26 Å) [MnO₆ octahedron, uneven bonds, angles 80 to 100°]", "H": "1 O at 0.97 Å, facing 1 O at 1.97 Å (O–H···O 150°)", "P1 and P2": "4 O at 1.52 to 1.58 Å", "O1": "1 P at 1.52 Å, 1 Mn at 1.91 Å (P–O–Mn 150°) and 1 K at 3.24 Å", "O2 and O3": "1 P at 1.52 to 1.54 Å and 1 Mn at 1.94 to 1.95 Å (P–O–Mn 120 to 162°)", "O4": "1 H at 0.97 Å, 1 P at 1.58 Å and 1 K at 2.72 Å", "O5": "3 Mn (1 at 1.92 and 2 at 1.93 Å) and 1 K at 3.04 Å", "O6": "1 P at 1.53 Å, 2 Mn at 2.24 and 2.26 Å and 1 K at 2.86 Å", "O7": "1 P at 1.55 Å, 1 Mn at 1.94 Å (P–O–Mn 121°) and 2 K at 2.64 and 2.92 Å"}, "shortest_distances_of_other_pairs_Å": {"K–P": 3.12, "Mn–Mn": 3.14, "K–Mn": 3.75}, "lowest_mixture_of_other_formulas": [{"formula": "K3Mn4(HPO4)3(PO4)2", "space_group": "Cc", "share_of_atoms": 0.376, "formation_energy_eV_per_atom": -2.316, "structure_is_from": "the Materials Project"}, {"formula": "KMnP2O7", "space_group": "P2_1/c", "share_of_atoms": 0.307, "formation_energy_eV_per_atom": -2.454, "structure_is_by_analogy": true}, {"formula": "MnPO4·H2O", "space_group": "C2/c", "share_of_atoms": 0.155, "formation_energy_eV_per_atom": -1.959}, {"formula": "KMn6O12", "space_group": "C2/m", "share_of_atoms": 0.123, "formation_energy_eV_per_atom": -1.947, "structure_is_from": "the Materials Project"}, {"formula": "MnPO4", "space_group": "P2_1/c", "share_of_atoms": 0.039, "formation_energy_eV_per_atom": -2.34, "structure_is_by_analogy": true}], "energy_above_that_mixture_meV_per_atom": -18}, "measured": ["Measured at an unlisted temperature: a = 6.226 Å, b = 6.890 Å, c = 8.809 Å and β = 107.67° (Lightfoot et al., Journal of Solid State Chemistry 73, 325, 1988; COD 1530279). The relaxed volume is 1.3% larger. In the measured cell, the relaxed fractional coordinates put every atom but H within 0.03 Å of its measured place, and every H within 0.17 Å. A measured place of H is often rough, above all where it was found with X-rays, which hardly see H and put it too near the atom that it is bonded to.", "Measured: volume 12.00 Å³/atom (diffraction)."], "notes_on_the_results": {"notes": ["DFT reaches this structure both by itself and after a learned potential has taken the relaxation's first steps. No distortion of lower symmetry was looked for, except any that an order of spins or orbitals brings, so the crystal may be unstable against one.", "Through its 6 O, Mn1 shares edges with 2 Mn, and corners with 2 Mn (Mn–O–Mn 127°) and 4 P. Through its 6 O, Mn2 shares edges with 2 Mn, and corners with 5 P. Through its 4 O, P1 shares corners with 4 Mn. Through its 4 O, P2 shares corners with 5 Mn. That count leaves out K.", "The relaxed crystal is itself among the listed phases, one from the Materials Project, and the Materials Project or the COD lists a sample in its space group.", "Occupations of the d shells' natural orbitals, out of 1 for each spin, with U = 1.7 eV on Mn: Mn1, majority 1.00, 0.99 × 2, 0.98, 0.46 and minority 0.24, 0.13, 0.08, 0.06, 0.05; Mn2, majority 1.00, 0.99 × 2, 0.98, 0.44 and minority 0.22, 0.12, 0.08, 0.06 × 2.", "The electrons with a U may settle in several states, and this is the lowest that a search found in this cell.", "The band gap is indirect, from the zone-boundary point k = (0.5, 0.5, −0.5) to Γ. Both edges of the gap belong to the majority spin. The least direct gap within one spin lies at Γ. Here k is in the reciprocal axes of the conventional cell."]}, "run_times": {"relaxation_and_ground_state": ["The learned potential PET-OMat, first guess at the structure, which DFT may not use (30 atoms): 17 s on 4 vCPUs (AMD EPYC).", "r²SCAN+U single point, 27 runs (spin-polarised): from 10 s (30 atoms, 24 k-points) to 55 s (60 atoms, 36 k-points, light settings) on 16 vCPUs (AMD EPYC), summing to 11 min.", "r²SCAN+U single point, 2 runs (30 atoms, 18 k-points, spin-polarised, light settings): 18 to 22 s each on 4 vCPUs (AMD EPYC).", "r²SCAN+U search for the lowest filling of the orbitals, 3 runs (30 atoms, 12 k-points, spin-polarised, light settings): 25 to 43 s each on 4 vCPUs (AMD EPYC), summing to 1.8 min.", "r²SCAN+U relaxation, 2 runs (30 atoms, spin-polarised, 8 steps): 26 s (24 k-points) and 45 s (60 k-points) on 16 vCPUs (AMD EPYC).", "r²SCAN+U single point with band energies, 2 runs (30 atoms, 120 k-points, spin-polarised): 27 s (bands at 21 k-points) and 61 s (bands at 129 k-points) on 16 vCPUs (AMD EPYC).", "Together these used 3.8 vCPU-hours."]}}